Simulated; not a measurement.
{"material": "amorphous Ta₅₈Y₃₁Hf₁₁ oxide", "nominal_atomic_percent": {"Hf": 3.51, "O": 68.1, "Ta": 18.5, "Y": 9.89}, "how_its_cells_were_made": "The learned potential PET-MAD-S 1.6 cooled 6 melts of about 99 atoms (starting temperature 4000 to 4500 K) at 89 to 99 K/ps, with its pressure corrected to DFT's, to 45% of their starting temperature, and then to 300 K in a few ps. VASP, in r²SCAN+rVV10 without spin, then relaxed each glass's atoms and volume at 0 K. Springs kept the hot anions from pairing. So fast a quench leaves more disorder than a real glass has, and the composition may really crystallise or unmix.", "cell": "Number 3 of 6. One cell's values scatter about the glass's.", "atoms_in_the_cell": {"Hf": 4, "O": 69, "Ta": 19, "Y": 9}, "structure": {"method": "A learned potential's quench, last relaxed in r²SCAN+rVV10 by our DFT code.", "cubic_cell_side_angstrom": 11.072, "positions_angstrom": {"Hf": [[3.72, 8.5, 4.75], [9.68, 10.76, 2.7], [1.48, 4.48, 8.03], [4.21, 2.44, 1.26]], "O": [[7.43, 9.15, 9.94], [7.67, 5.62, 6.22], [7.65, 6.36, 0.6], [4.67, 3.6, 2.94], [9.84, 6.56, 2.91], [8.14, 8.42, 7.62], [7.13, 5.38, 3.41], [8.23, 1.9, 7.48], [5.57, 0.86, 0.65], [0.71, 6.41, 8.49], [5.52, 8.09, 5.58], [10.35, 6.92, 5.63], [6.54, 0.34, 9.23], [7.5, 3.19, 5.42], [9.31, 1.71, 3.05], [9.94, 8.0, 10.26], [9.83, 4.36, 4.73], [2.47, 9.9, 3.53], [4.92, 1.94, 5.27], [6.77, 8.92, 1.35], [7.98, 10.62, 3.67], [1.32, 5.22, 6.22], [3.03, 2.85, 7.92], [1.78, 3.5, 9.92], [7.92, 7.7, 4.78], [3.64, 1.09, 2.79], [0.82, 9.0, 7.0], [1.85, 7.62, 4.84], [0.89, 8.4, 0.84], [10.34, 1.11, 5.5], [2.03, 1.32, 4.97], [9.53, 10.89, 8.81], [2.75, 6.98, 10.49], [1.81, 0.37, 7.75], [3.5, 9.48, 0.88], [10.78, 9.64, 3.92], [2.42, 6.58, 2.17], [1.87, 4.16, 3.83], [2.72, 1.2, 0.46], [8.23, 2.18, 10.69], [9.55, 0.58, 0.8], [0.7, 10.9, 1.7], [4.94, 5.86, 1.6], [5.57, 4.2, 7.02], [9.06, 4.26, 8.24], [5.81, 6.87, 7.93], [0.43, 5.76, 0.3], [10.44, 3.28, 10.76], [0.37, 2.98, 7.42], [2.89, 7.69, 7.43], [3.34, 5.36, 8.09], [8.33, 3.9, 1.63], [2.8, 3.94, 1.22], [9.4, 9.13, 1.44], [4.49, 8.11, 2.88], [7.36, 10.64, 6.55], [6.0, 3.43, 0.68], [0.67, 1.07, 9.9], [5.09, 7.68, 10.73], [3.21, 10.1, 6.09], [0.19, 3.07, 1.97], [4.39, 8.96, 8.73], [1.4, 9.1, 9.47], [4.97, 10.27, 4.28], [6.49, 3.25, 8.96], [4.35, 2.47, 10.04], [4.94, 5.29, 9.85], [4.14, 5.77, 4.48], [3.52, 11.01, 9.4]], "Ta": [[0.96, 4.0, 0.51], [0.93, 7.13, 6.49], [3.24, 5.0, 3.05], [9.02, 5.97, 4.44], [6.78, 5.01, 1.58], [2.52, 10.81, 1.83], [7.03, 7.4, 6.54], [3.8, 0.64, 4.75], [4.58, 3.92, 8.64], [0.72, 7.39, 10.32], [8.17, 8.2, 0.32], [4.21, 6.98, 8.95], [2.41, 1.48, 9.31], [6.47, 1.92, 10.36], [2.63, 9.66, 8.06], [7.89, 10.27, 8.25], [7.61, 3.7, 7.31], [3.91, 7.44, 1.15], [9.51, 2.46, 1.3]], "Y": [[0.45, 3.05, 5.16], [0.5, 7.86, 2.95], [5.65, 4.13, 4.85], [8.22, 1.16, 5.25], [10.83, 10.28, 10.7], [6.6, 9.0, 3.57], [5.3, 9.93, 10.56], [0.76, 10.68, 5.57], [9.97, 2.19, 8.82]]}}, "density": {"method": "The volume that VASP's r²SCAN+rVV10 gave after the learned potential's quench.", "known_error": "It was 4% from the measured density (root mean square) in 45 oxide glasses and dense films.", "g_per_cm3": 7.41}, "thermal_conductivity": {"method": "Calculated by the harmonic theory of Allen and Feldman, in r²SCAN+rVV10 without spin, by our plane-wave PAW DFT code. That relaxed the cell's atoms again at its volume, to 0.003 eV/Å, and found its force constants by perturbation theory, at 500 eV and Γ. They were interpolated to 4×4×4 wavevectors, with the long-ranged forces of the Born charges. A mode's diffusivity sums its couplings to the others by the heat flux, and we gave that sum's delta function a Gaussian's standard deviation of 1.1 meV, which is four spacings of the lower half of the modes. The modes have Bose–Einstein statistics, and the structure is frozen at every temperature. Anharmonicity, the long free paths of sound waves, any electrons' heat and a film's interfaces are left out.", "known_error": "It usually reads low, and it failed its check on films. For about 55 bulk oxide glasses at room temperature, it gave a median 0.8 of the measured value, and 0.65 to 1.1 for eight in ten. About a quarter of those were measured as diffusivities, which we multiplied by our own heat capacities. For 19 oxide and nitride films the median was 0.8 too, but that range was 0.5 to 1.6, and it predicted the changes between one laboratory's films no better than assuming none. In–Zn and In–Ga–Zn oxides read 0.45 to 0.75, and no oxide of Hf or Zr could be checked. Other temperatures are nearly unchecked, and the cold values can be much lower still, as Si₃N₄'s was at 100 K.", "at_300_k_w_per_m_k": 0.747, "along_x_y_and_z_at_300_k_w_per_m_k": [0.709, 0.839, 0.694], "by_temperature_w_per_m_k": {"100 K": 0.391, "150 K": 0.528, "200 K": 0.626, "250 K": 0.696, "300 K": 0.747, "400 K": 0.812, "500 K": 0.849, "600 K": 0.871}}, "dielectric_response": {"method": "Perturbation theory in r²SCAN+rVV10 by our DFT code, on a shifted 2×2×2 mesh, with the ions' part from the harmonic modes at Γ. One soft mode can dominate that part in a cell.", "known_error": "These weren't themselves checked against measurements. In 356 oxide cells both constants were a median 2% above those of a method in VASP, whose static constant erred by about 25% against measured oxides. That one was 1.6 to 1.8 times too high for five of nine films with much La or Zr, and only 0.4 to 0.6 of the four highest measured constants, those of Nb₂O₅, SrTa₂O₆, LaLuO₃ and a bismuth borate.", "electronic_dielectric_constant": 4.22, "static_dielectric_constant": 19.2, "mean_born_charges_e": {"Hf": 5.07, "O": -2.43, "Ta": 5.83, "Y": 4.06}}, "run_times": ["r²SCAN+rVV10 relaxation, perturbation theory with a field and Allen–Feldman sums in our DFT code (101 atoms): 677 s on 16 vCPUs (AMD EPYC)."]}